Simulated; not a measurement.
{"material": "amorphous SiO₂/largely crystalline HfO₂ with an oxide layer of 50% Nd and 50% W", "family": "dipole layers between amorphous silica and largely crystalline hafnia", "design": {"dopant": "W", "codopant": "Nd", "share": 50}, "added_cations_1e14_per_cm2": {"Nd": 3.63, "W": 3.63}, "method": "Learned potentials made this structure. NEP89 quenched the two films, and PET-MAD relaxed them, and then, with every mass set to 25 u, melted the middle of the stack at 5000 K, held it at 3200 K for 4.5 ps, cooled it to 1400 K in 9 ps and then to 100 K, and relaxed it. r²SCAN in our DFT code at 500 eV (PAW, Γ point, dipole correction) then relaxed it for up to 12 steps, towards 0.12 eV/Å. Atoms tagged 0 stayed where the potentials put them, and those tagged 2 moved as one body. The undoped stacks' and crystalline oxides' values were calculated beforehand in our DFT code, with the same PAW files. A threshold shift is the vacuum step of a blank, which is the same stack with a layer of HfO₂, less this stack's. The learned potential is poor for open 4f shells, so it melted La in place of Nd, and only the DFT relaxation tells the two apart. There Nd is trivalent, with its 4f electrons held in the core, so their levels are left out of the gap.", "check_against_measurements": "This method missed its check: for six elements, differences between mean shifts were 0.32 V off, where 0.25 was allowed and predicting no change gives 0.44. That supports a large change's direction, and not its size. The other quantities are unchecked. No measured shift was compared for Nd. No measured shift was compared for W.", "limits": "There is no silicon channel, gate metal or fixed charge, and the layer was put at the interface by hand. The potentials have no explicit long-range electrostatics. PET-MAD's energies favour large dipoles more than r²SCAN's do, so it probably exaggerates differences between layers. The slab's free faces can set its gap. The melt's height is fixed by an assumed volume for each oxide, which the added thickness mostly repeats.", "note": "This is one small glass. Its step scatters from glass to glass by 0.6 to 1.2 V, depending on the layer, so only the mean of many is a prediction. A state's shares are as our DFT code divides it among the atoms, and another division would give other shares.", "caution": "Some of these results are doubtful; see the notes after them.", "zero_of_the_shifts": "The blank only adds HfO₂ to HfO₂, which should shift nothing, yet its vacuum step lies 0.26 ± 0.05 V from that of the stack with no layer, for an unknown cause. So the zero of these shifts is unsure by about that much, and those from the blank were mostly more negative than the measured ones.", "threshold_shift_of_all_cells_V": {"mean": -0.322, "standard_error": 0.081, "cells": 128, "mean_from_the_stack_with_no_layer": -0.058}, "r2SCAN": {"vacuum_step_hafnia_less_silica_eV": -0.414, "slab_gap_eV": 3.137, "highest_filled_state_shares": {"Si": 0.0, "O": 0.95, "Hf": 0.05, "W": 0.0, "Nd": 0.0}, "lowest_empty_state_shares": {"Si": 0.01, "O": 0.4, "Hf": 0.01, "W": 0.57, "Nd": 0.01}, "threshold_shift_V": -1.438, "largest_force_left_eV_per_angstrom": 0.104, "dopants": {"Nd": {"effective_coordination_number": 5.61, "oxygen_bond_angstrom": 2.39, "share_of_its_oxygens_on_Si": 0.32, "share_of_its_oxygens_on_Hf": 0.37}, "W": {"effective_coordination_number": 4.65, "oxygen_bond_angstrom": 1.837, "share_of_its_oxygens_on_Si": 0.21, "share_of_its_oxygens_on_Hf": 0.37}}, "Si_O_Si_bridges": 44, "oxygens_on_one_Si": 8, "O_O_bonds": 0}, "structure_from_the_learned_potentials": {"cell_angstrom": [10.5, 10.5, 30.0], "elements": "Si Si Si O O O O O Si O O O O O O O O O Si O Si O O O Si O O O O O Si O Si O O Si Si O Si Si Si O O O Si O O O Si O O Si O Si Si O O O O O O O O Si O O O Si Si O Si Si Hf O O Hf Hf O Hf O O O O O O Hf O Hf O Hf Hf O O Hf Hf O O O O Hf O O Hf O O O O Hf Hf Hf O Hf O O O O O Hf O O O O O Hf O Hf Hf O Hf O O O Hf O Hf O O O O O Hf O O O W W O O O O O O Nd O O O Nd O O O W Nd O W O O O O Nd O", "tags": "10100011001001011011010010101011010110001111011001101101000110010101100012212221222112122222121212221112112111221111212111212122111122222121112111111111111111111111111111", "positions_angstrom": [[4.835, 9.595, 10.734], [5.356, 6.507, 5.947], [5.502, 1.621, 9.273], [4.18, 5.397, 5.786], [1.628, 4.806, 5.714], [1.114, 8.47, 7.881], [4.842, 2.646, 10.308], [5.24, 4.198, 12.367], [8.049, 5.33, 6.158], [6.78, 2.412, 8.611], [0.986, 9.076, 14.993], [6.089, 2.103, 6.094], [2.906, 4.525, 8.01], [9.684, 8.708, 12.965], [0.042, 10.028, 6.082], [0.534, 4.532, 12.292], [9.208, 5.035, 9.859], [6.75, 5.894, 5.353], [3.224, 5.539, 9.232], [5.052, 9.37, 12.312], [1.043, 8.726, 6.288], [5.265, 8.231, 9.928], [2.514, 9.02, 5.729], [9.442, 9.755, 8.415], [0.266, 1.982, 9.553], [4.476, 9.098, 7.633], [3.263, 10.016, 10.523], [7.927, 3.803, 6.667], [1.625, 9.887, 12.62], [8.487, 1.21, 6.864], [1.629, 4.133, 11.181], [1.129, 3.292, 9.886], [0.017, 8.71, 9.038], [3.48, 8.046, 14.022], [3.513, 2.834, 6.073], [0.691, 8.808, 13.419], [8.545, 3.739, 10.636], [0.571, 7.324, 5.628], [4.574, 1.642, 6.446], [4.758, 7.742, 8.467], [5.432, 4.071, 10.774], [9.222, 2.399, 9.973], [5.781, 0.26, 10.1], [6.995, 4.132, 10.449], [0.358, 5.767, 6.067], [2.138, 5.485, 10.425], [0.931, 0.891, 10.531], [5.62, 6.753, 7.529], [9.351, 6.058, 8.593], [2.197, 6.132, 15.531], [2.787, 3.339, 12.008], [4.083, 9.208, 6.052], [4.671, 5.211, 9.913], [2.565, 6.717, 14.076], [9.804, 0.37, 7.286], [9.598, 7.424, 9.407], [4.896, 7.964, 5.327], [0.142, 5.61, 7.688], [4.504, 1.344, 8.051], [5.187, 6.116, 15.294], [1.22, 7.237, 13.233], [0.369, 1.413, 7.99], [4.37, 0.25, 5.628], [3.787, 4.077, 13.09], [9.456, 5.36, 5.332], [0.844, 8.892, 10.393], [3.315, 7.041, 8.633], [1.726, 10.092, 11.017], [4.429, 9.343, 13.827], [8.207, 6.273, 7.479], [3.06, 4.377, 6.386], [7.349, 2.369, 7.075], [6.517, 7.698, 19.267], [9.954, 5.253, 24.616], [6.458, 8.06, 24.672], [8.23, 10.25, 20.544], [1.208, 9.211, 24.241], [9.956, 0.003, 24.618], [8.205, 3.96, 24.245], [4.771, 8.806, 19.01], [1.206, 7.741, 22.85], [1.205, 5.217, 22.658], [2.955, 5.253, 24.612], [4.784, 3.645, 18.882], [0.861, 3.542, 15.068], [2.956, 1.377, 23.142], [1.184, 1.255, 19.156], [8.208, 9.21, 24.245], [6.453, 2.81, 24.673], [6.455, 1.374, 23.147], [1.206, 3.961, 24.24], [8.204, 2.49, 22.859], [6.462, 3.824, 20.754], [2.957, 6.627, 23.142], [8.172, 5.0, 20.515], [4.715, 10.466, 22.66], [6.486, 9.112, 20.775], [2.957, 8.063, 24.668], [4.712, 5.217, 22.66], [4.707, 3.961, 24.242], [2.957, 3.854, 20.632], [2.978, 6.378, 20.944], [1.214, 10.314, 20.578], [8.207, 7.74, 22.856], [8.288, 6.353, 19.05], [3.243, 5.589, 13.17], [8.205, 5.214, 22.662], [3.063, 7.665, 19.249], [9.898, 7.684, 19.346], [2.936, 2.4, 19.156], [4.709, 7.741, 22.854], [9.954, 1.375, 23.145], [1.232, 6.408, 18.963], [9.894, 3.86, 20.684], [9.997, 9.107, 20.806], [6.439, 6.377, 20.92], [8.206, 10.465, 22.662], [6.415, 2.324, 19.35], [6.456, 5.251, 24.619], [9.951, 1.133, 21.007], [8.216, 1.183, 19.084], [3.844, 3.316, 14.488], [1.205, 10.466, 22.658], [9.98, 2.413, 19.287], [9.959, 8.062, 24.668], [4.701, 10.225, 20.534], [4.71, 9.211, 24.243], [1.204, 2.49, 22.851], [1.217, 5.025, 20.49], [4.688, 1.136, 19.078], [6.45, 1.11, 21.002], [9.99, 6.376, 20.981], [6.458, 6.624, 23.146], [4.707, 2.492, 22.853], [9.956, 6.626, 23.144], [6.457, 0.001, 24.621], [2.958, 0.004, 24.611], [8.047, 3.662, 18.766], [2.954, 2.813, 24.666], [2.918, 9.084, 20.689], [4.703, 4.996, 20.495], [2.959, 1.103, 20.992], [9.957, 2.812, 24.67], [8.242, 8.865, 19.017], [8.063, 3.302, 16.69], [6.404, 7.378, 15.407], [1.115, 8.996, 18.884], [9.758, 5.287, 14.442], [3.811, 0.196, 14.333], [7.683, 4.974, 16.421], [0.239, 1.917, 13.312], [7.704, 7.01, 14.288], [9.372, 6.496, 12.588], [4.651, 6.296, 18.91], [8.587, 2.864, 14.928], [9.794, 2.9, 17.195], [2.167, 1.532, 15.073], [6.758, 7.637, 17.121], [1.135, 3.778, 18.844], [2.993, 2.644, 17.106], [1.176, 8.962, 16.875], [0.489, 5.237, 16.706], [6.498, 2.457, 17.024], [10.03, 3.469, 13.775], [10.288, 7.748, 17.129], [2.795, 8.278, 17.136], [1.126, 0.223, 16.875], [8.718, 3.786, 12.249], [4.568, 4.172, 16.586], [5.723, 8.954, 14.796]]}, "structure_after_r2SCAN": {"cell_angstrom": [10.5, 10.5, 30.0], "elements": "Si Si Si O O O O O Si O O O O O O O O O Si O Si O O O Si O O O O O Si O Si O O Si Si O Si Si Si O O O Si O O O Si O O Si O Si Si O O O O O O O O Si O O O Si Si O Si Si Hf O O Hf Hf O Hf O O O O O O Hf O Hf O Hf Hf O O Hf Hf O O O O Hf O O Hf O O O O Hf Hf Hf O Hf O O O O O Hf O O O O O Hf O Hf Hf O Hf O O O Hf O Hf O O O O O Hf O O O W W O O O O O O Nd O O O Nd O O O W Nd O W O O O O Nd O", "tags": "10100011001001011011010010101011010110001111011001101101000110010101100012212221222112122222121212221112112111221111212111212122111122222121112111111111111111111111111111", "positions_angstrom": [[4.853, 9.625, 10.664], [5.356, 6.507, 5.947], [5.511, 1.622, 9.269], [4.18, 5.397, 5.786], [1.628, 4.806, 5.714], [1.114, 8.47, 7.881], [4.883, 2.636, 10.339], [5.326, 4.337, 12.304], [8.049, 5.33, 6.158], [6.78, 2.412, 8.611], [0.921, 9.37, 14.851], [6.089, 2.103, 6.094], [2.906, 4.525, 8.01], [9.824, 8.838, 12.703], [0.042, 10.028, 6.082], [0.567, 4.667, 12.288], [9.242, 5.059, 9.86], [6.75, 5.894, 5.353], [3.239, 5.541, 9.22], [4.998, 9.488, 12.245], [1.043, 8.726, 6.288], [5.287, 8.226, 9.918], [2.514, 9.02, 5.729], [9.442, 9.755, 8.415], [0.288, 2.006, 9.555], [4.476, 9.098, 7.633], [3.308, 10.053, 10.329], [7.927, 3.803, 6.667], [1.81, 9.914, 12.503], [8.487, 1.21, 6.864], [1.649, 4.204, 11.196], [1.167, 3.299, 9.933], [0.017, 8.71, 9.038], [3.504, 8.283, 14.064], [3.513, 2.834, 6.073], [0.772, 8.948, 13.306], [8.582, 3.779, 10.655], [0.571, 7.324, 5.628], [4.574, 1.642, 6.446], [4.758, 7.742, 8.467], [5.485, 4.085, 10.728], [9.255, 2.433, 9.989], [5.846, 0.249, 10.037], [7.04, 4.126, 10.386], [0.358, 5.767, 6.067], [2.149, 5.53, 10.4], [0.95, 0.886, 10.487], [5.62, 6.753, 7.529], [9.351, 6.058, 8.593], [2.474, 6.228, 15.524], [2.852, 3.498, 12.042], [4.083, 9.208, 6.052], [4.7, 5.191, 9.846], [2.698, 6.899, 14.064], [9.804, 0.37, 7.286], [9.596, 7.43, 9.405], [4.896, 7.964, 5.327], [0.142, 5.61, 7.688], [4.504, 1.344, 8.051], [5.314, 6.421, 15.034], [1.28, 7.354, 13.314], [0.369, 1.413, 7.99], [4.37, 0.25, 5.628], [3.883, 4.315, 13.038], [9.456, 5.36, 5.332], [0.907, 8.885, 10.344], [3.315, 7.041, 8.633], [1.802, 10.104, 10.909], [4.45, 9.569, 13.787], [8.207, 6.273, 7.479], [3.06, 4.377, 6.386], [7.349, 2.369, 7.075], [6.483, 8.261, 19.054], [9.906, 5.834, 24.413], [6.409, 8.641, 24.468], [8.18, 10.832, 20.331], [1.16, 9.792, 24.037], [9.908, 0.584, 24.414], [8.157, 4.541, 24.042], [4.728, 9.343, 18.807], [1.158, 8.322, 22.647], [1.156, 5.798, 22.455], [2.907, 5.834, 24.409], [4.692, 4.194, 18.736], [0.895, 3.813, 15.072], [2.908, 1.958, 22.939], [1.129, 1.784, 18.953], [8.16, 9.791, 24.042], [6.405, 3.391, 24.469], [6.407, 1.955, 22.944], [1.157, 4.542, 24.037], [8.155, 3.07, 22.655], [6.389, 4.382, 20.598], [2.909, 7.208, 22.939], [8.093, 5.554, 20.331], [4.666, 11.047, 22.456], [6.449, 9.679, 20.565], [2.909, 8.644, 24.464], [4.663, 5.798, 22.457], [4.658, 4.542, 24.039], [2.898, 4.42, 20.497], [2.931, 6.956, 20.746], [1.157, 10.853, 20.384], [8.158, 8.321, 22.653], [8.245, 6.909, 18.885], [3.365, 5.842, 13.054], [8.157, 5.795, 22.459], [3.02, 8.202, 19.037], [9.838, 8.23, 19.157], [2.895, 2.941, 19.02], [4.66, 8.322, 22.651], [9.906, 1.956, 22.942], [1.198, 6.932, 18.761], [9.831, 4.435, 20.446], [9.936, 9.675, 20.612], [6.368, 6.948, 20.707], [8.157, 11.046, 22.459], [6.334, 2.9, 19.164], [6.407, 5.832, 24.416], [9.899, 1.702, 20.807], [8.178, 1.796, 18.869], [3.943, 3.637, 14.473], [1.156, 11.047, 22.455], [9.968, 2.959, 19.097], [9.911, 8.643, 24.465], [4.659, 10.766, 20.335], [4.662, 9.792, 24.04], [1.156, 3.071, 22.648], [1.175, 5.592, 20.31], [4.648, 1.672, 18.892], [6.413, 1.674, 20.797], [9.96, 6.945, 20.789], [6.409, 7.205, 22.943], [4.658, 3.072, 22.65], [9.907, 7.207, 22.941], [6.408, 0.582, 24.418], [2.909, 0.584, 24.408], [7.863, 4.286, 18.554], [2.906, 3.394, 24.463], [2.864, 9.647, 20.465], [4.639, 5.563, 20.314], [2.907, 1.66, 20.792], [9.908, 3.393, 24.466], [8.197, 9.44, 18.806], [7.955, 3.901, 16.556], [6.569, 7.629, 15.232], [1.038, 9.535, 18.688], [9.809, 5.513, 14.408], [3.856, 0.435, 14.271], [7.627, 5.545, 16.126], [0.299, 2.104, 13.382], [7.857, 7.352, 14.053], [9.483, 6.637, 12.513], [4.562, 6.815, 18.677], [8.556, 3.177, 14.902], [9.717, 3.65, 17.109], [2.337, 1.929, 15.036], [6.792, 8.037, 16.948], [1.144, 4.32, 18.667], [2.95, 3.095, 16.984], [1.086, 9.435, 16.712], [0.53, 5.642, 16.596], [6.357, 3.097, 16.843], [10.064, 3.658, 13.809], [10.226, 8.182, 16.959], [2.705, 8.722, 16.931], [1.044, 0.702, 16.614], [8.751, 3.911, 12.251], [4.398, 4.756, 16.484], [5.82, 9.177, 14.639]]}, "notes_on_the_results": {"known_limit": "Where our DFT code holds a lanthanide's 4f shell in the core, it uses pslibrary's PAW files with an added f projector. That projector was set by agreement with VASP, so a repeat in VASP isn't wholly independent. "}, "run_times": ["melt and quench of 2 cells with the learned potential PET-MAD, 64 runs (170 atoms): 2,180 to 5,684 s each on 4 vCPUs (AMD EPYC, Intel Xeon).", "r²SCAN relaxation in our DFT code, 128 runs (170 atoms): 143 to 1,262 s each on 16 vCPUs (AMD EPYC, Intel Xeon).", "HSE06 single point in our DFT code, 4 runs (170 atoms): 430 to 771 s each on 16 vCPUs (AMD EPYC, Intel Xeon)."]}